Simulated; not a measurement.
{"formula": "Pb5Ge3O11", "space_group": "P3", "property": "relaxed structure and ground state", "method": {"name": "rev-vdW-DF2", "program": "VASP 6.6.1", "in_general": "The crystal is relaxed with density functional theory in VASP, a plane-wave PAW code, using rev-vdW-DF2, a nonlocal van der Waals functional, with spin. DFT starts from a learned potential's guess (PET-MAD or PET-OMat) where that lies near the starting structure, and from the starting structure too where the guess goes far. A few collinear magnetic orders are tried wherever a moment survives, and the relaxation keeps the starting symmetry unless such an order lowers it. All this is at 0 K, for perfectly ordered crystals, without zero-point energy, spin–orbit coupling or a Hubbard U. VASP gives the energies, forces and stresses, and our own optimiser moves the atoms and the cell, with the stress corrected for the finite cutoff.", "caveats": ["Spin–orbit coupling, which is left out, may narrow this gap. In our tests on 186 insulators with lead, pooled over methods from PBE and r²SCAN to hybrids and G₀W₀, it took 0.3 eV off the gap in the median, and up to 1.4."]}, "values": {"volume_Å3_per_atom": 17.33, "density_g_per_cm3": 7.21, "formation_energy_eV_per_atom": -1.517, "band_gap_eV": 2.35, "least_direct_gap_eV": 2.42, "magnetic_order": "none"}, "structure": {"cell": {"a": 10.295, "c": 10.76}, "sites": [["Pb", "1a", 0, 0, 0], ["Pb", "1a", 0, 0, 0.3283], ["Pb", "1a", 0, 0, 0.654], ["Pb", "1b", "1/3", "2/3", 0.3251], ["Pb", "1b", "1/3", "2/3", 0.6643], ["Pb", "1b", "1/3", "2/3", 0.9912], ["Pb", "3d", 0.3953, 0.0647, 0.5105], ["Pb", "3d", 0.4087, 0.0805, 0.1472], ["Pb", "3d", 0.412, 0.338, 0.8442], ["Ge", "3d", 0.0554, 0.7137, 0.172], ["Ge", "3d", 0.0498, 0.3252, 0.833], ["Ge", "3d", 0.0602, 0.706, 0.4759], ["O", "3d", 0.0211, 0.6165, 0.322], ["O", "3d", 0.0814, 0.8362, 0.8654], ["O", "3d", 0.1507, 0.524, 0.8298], ["O", "3d", 0.1731, 0.4263, 0.1615], ["O", "3d", 0.1756, 0.1606, 0.49], ["O", "3d", 0.1922, 0.1453, 0.1644], ["O", "3d", 0.1938, 0.4548, 0.4803], ["O", "3d", 0.2903, 0.0497, 0.6946], ["O", "3d", 0.3571, 0.0964, 0.9458], ["O", "3d", 0.4319, 0.4216, 0.0608], ["O", "3d", 0.4376, 0.4261, 0.5878]], "relaxed_in": "rev-vdW-DF2", "starting_structure": "a measured one from the Crystallography Open Database", "before_relaxation": {"space_group": "P3", "cell": {"a": 10.229, "c": 10.663}, "sites": [["Pb", "1a", 0, 0, 0], ["Pb", "1a", 0, 0, 0.3237], ["Pb", "1a", 0, 0, 0.6526], ["Pb", "1b", "1/3", "2/3", 0.3255], ["Pb", "1b", "1/3", "2/3", 0.6631], ["Pb", "1b", "1/3", "2/3", 0.9866], ["Pb", "3d", 0.3967, 0.0619, 0.5056], ["Pb", "3d", 0.4098, 0.0801, 0.1395], ["Pb", "3d", 0.4155, 0.3394, 0.8396], ["Ge", "3d", 0.0526, 0.715, 0.1665], ["Ge", "3d", 0.0536, 0.3258, 0.8255], ["Ge", "3d", 0.0627, 0.7098, 0.4707], ["O", "3d", 0.0218, 0.6218, 0.3171], ["O", "3d", 0.0808, 0.8297, 0.8602], ["O", "3d", 0.1507, 0.5223, 0.8276], ["O", "3d", 0.1659, 0.4175, 0.1643], ["O", "3d", 0.1685, 0.1623, 0.491], ["O", "3d", 0.1873, 0.1429, 0.1617], ["O", "3d", 0.1933, 0.4562, 0.4816], ["O", "3d", 0.2938, 0.0454, 0.6898], ["O", "3d", 0.3482, 0.0913, 0.9431], ["O", "3d", 0.425, 0.4213, 0.0585], ["O", "3d", 0.4408, 0.4292, 0.5841]]}}, "measured": ["Measured at 298 K: a = 10.229 Å and c = 10.663 Å (Baikie et al., Acta Crystallographica B, 2010; COD 2104666). The relaxed volume is 2.2% larger. In the measured cell, the relaxed fractional coordinates put every atom within 0.11 Å of its measured place."], "notes_on_the_results": {"notes": ["Relaxed Pb₅Ge₃O₁₁: space group P3, 57 atoms in the primitive cell, 17.33 Å³ per atom, 7.21 g/cm³", "Neighbours: Pb1 has 6 O (3 at 2.51 and 3 at 2.66 Å). Pb2 has 6 O (3 at 2.46 and 3 at 2.51 Å) [PbO₆ trigonal prism]. Pb3 and Pb6 have 6 O (3 at 2.44 to 2.48 and 3 at 2.80 to 2.85 Å) [3 more O at 3.18 to 3.24 Å]. Pb4 has 9 O (3 at 2.55, 3 at 2.80 and 3 at 2.99 Å). Pb5 has 6 O (3 at 2.47 and 3 at 2.76 Å) [3 more O at 3.26 Å]. Pb7 has 4 O (3 at 2.22 to 2.33 and 1 at 2.89 Å) [PbO₃ trigonal pyramid; 1 more O at 3.31 Å]. Pb8 has 4 O at 2.26 to 2.63 Å [PbO₄, all to one side, with angles of 78, 83, 95 and 161°]. Pb9 has 5 O at 2.25 to 2.87 Å [1 more O at 3.04 Å]. Ge1, Ge2 and Ge3 have 4 O at 1.75 to 1.84 Å [GeO₄ tetrahedron, angles 102 to 116°]. O1 has 2 Ge at 1.84 Å (126° apart) and 1 Pb at 2.99 Å. O2, O8 and O11 have 1 Ge at 1.76 to 1.77 Å and 2 Pb (1 at 2.22 to 2.32 and 1 at 2.66 to 2.87 Å). O3, O6 and O7 have 1 Ge at 1.75 to 1.79 Å and 3 Pb at 2.33 to 2.76 Å. O4 has 1 Ge at 1.77 Å and 3 Pb (1 at 2.29, 1 at 2.80 and 1 at 2.85 Å). O5 has 1 Ge at 1.75 Å and 3 Pb (1 at 2.46, 1 at 2.48 and 1 at 2.89 Å). O9 and O10 have 1 Ge at 1.77 to 1.78 Å and 2 Pb at 2.26 to 2.51 Å. The shortest Ge–Ge distance is 3.27 Å, Pb–Ge 3.43 Å and Pb–Pb 3.50 Å.", "Formation energy: −1.517 eV per atom, from fcc Pb (space group Fm-3m), Ge (space group Fd-3m) and O₂ molecules.", "Magnetism: no moments survive from a start with parallel spins.", "Band gap (rev-vdW-DF2): 2.35 eV, indirect, from A to L. The least direct gap is 2.42 eV, at L. Spin–orbit coupling, which is left out, may narrow this gap. In our tests on 186 insulators with lead, pooled over methods from PBE and r²SCAN to hybrids and G₀W₀, it took 0.3 eV off the gap in the median, and up to 1.4."]}, "run_times": {"this_calculation": ["The learned potential PET-MAD, first guess at the structure, which DFT may not use (57 atoms): 19 s on 4 vCPUs (Intel Xeon).", "VASP, rev-vdW-DF2 single point, 2 runs (57 atoms): 13 min (9 k-points, spin-polarised, light settings) and 15 min (3×3×3 k-mesh) on 32 vCPUs.", "The learned potential PET-OMat, finite-difference Hessian to precondition DFT's relaxation (57 atoms): 23 s on 4 vCPUs (Intel Xeon).", "VASP, rev-vdW-DF2 relaxation (57 atoms, 9 k-points, 5 steps): 23 min on 32 vCPUs (AMD EPYC).", "VASP, rev-vdW-DF2 single point with band energies (57 atoms, 12 k-points, bands at 30 k-points): 44 min on 32 vCPUs (Intel Xeon).", "Together these used 51 vCPU-hours."]}}